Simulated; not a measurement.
{"formula": "TaIr2Ge2", "space_group": "Pnnm", "property": "electric field gradients and quadrupole couplings", "method": {"name": "r²SCAN", "program": "dft", "known_error": "These runs use's own PAW data, which differ from the ground state's."}, "notes": ["The gradients are for atoms at rest. Vzz is the tensor's principal value of largest size. A coupling is the size of eQVzz/h, for the isotope's tabulated quadrupole moment Q (Stone, IAEA, INDC(NDS)-0833, 2021). A site's number counts its element's sites in the structure's order.", "Spin–orbit coupling is left out, which can move the gradients at and beside Ta and Ir. In our tests it moved some heavy elements' by next to nothing, and Bi's in Bi₂Se₃ by over half."], "caution": "Some of these results are doubtful; see the notes after them.", "structure": {"cell": {"a": 8.516, "b": 12.573, "c": 2.928}, "sites": [["Ta", "4g", 0.1088, 0.1303, 0], ["Ir", "4g", 0.3558, 0.4434, 0], ["Ir", "4g", 0.4184, 0.2212, 0], ["Ge", "4g", 0.1154, 0.56, 0], ["Ge", "4g", 0.2911, 0.816, 0]], "relaxed_in": "r²SCAN", "starting_structure": "a calculated one from the Open Quantum Materials Database"}, "values": {"sites": {"Ta": {"Vzz_1e21_V_per_m2": -13.0, "asymmetry": 0.6, "isotope": "181Ta", "quadrupole_coupling_size_MHz": 997, "highest_NQR_line_MHz": 206}, "Ir1": {"Vzz_1e21_V_per_m2": 17.0, "asymmetry": 0.65, "Vzz_axis": "along c", "isotope": "191Ir", "quadrupole_coupling_size_MHz": 336, "highest_NQR_line_MHz": 179}, "Ir2": {"Vzz_1e21_V_per_m2": -20.4, "asymmetry": 0.55, "Vzz_axis": "at 42° to its shortest bond (to Ge)", "isotope": "191Ir", "quadrupole_coupling_size_MHz": 402, "highest_NQR_line_MHz": 211}, "Ge1": {"Vzz_1e21_V_per_m2": 9.67, "asymmetry": 0.24, "isotope": "73Ge", "quadrupole_coupling_size_MHz": 45.8, "highest_NQR_line_MHz": 7.6}, "Ge2": {"Vzz_1e21_V_per_m2": -11.7, "asymmetry": 0.19, "isotope": "73Ge", "quadrupole_coupling_size_MHz": 55.4, "highest_NQR_line_MHz": 9.2}}}, "ground_state": {"method": "r²SCAN", "program": "dft", "energy_above_hull_meV_per_atom": 73, "magnetic_order": "none"}, "notes_on_the_results": {"notes": ["By Löwdin's projections in the DFT code, Ir1's d orbitals hold 7.96 electrons, and dxy + dx²−y² − (dxz + dyz)/2 − dz² is +0.05, with z along the axis of Vzz; Ir2's d orbitals hold 8.01 electrons, and dxy + dx²−y² − (dxz + dyz)/2 − dz² is −0.05, with z along the axis of Vzz. These counts move charge from anions to cations, so they compare only between sites with like neighbours, and to about 0.03 electron. A positive imbalance makes Vzz more positive, but uneven p orbitals, which aren't counted, often outweigh it.", "The gradient at Ir1 and Ir2 is less sure than the known error says.", "At Ta, Ge1 and Ge2, a coarser mesh of k-points may change the gradient by up to a quarter, or by 0.04 × 10²¹ V/m² where it is small."]}, "run_times": {"this_property": ["r²SCAN single point with electric field gradients (20 atoms, 612 k-points): 4.7 min on 4 vCPUs (Intel Xeon).", "r²SCAN single point with electric field gradients on a coarser k-mesh as a check (20 atoms, 288 k-points): 2.5 min on 4 vCPUs (Intel Xeon).", "r²SCAN single point (20 atoms, 288 k-points): 34 s on 16 vCPUs (AMD EPYC).", "Together these used 38 vCPU-minutes."]}}